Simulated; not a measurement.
{"formula": "K2Cu2HgCl6", "space_group": "C2/m", "property": "spin–orbit splittings at the band edges", "method": {"name": "r²SCAN with spin–orbit coupling", "program": "dft", "known_error": "In our tests on 11 semiconductors with no atom heavier than tellurium, r²SCAN's split-off energies were typically 5% under the measured ones (in Carrier and Wei, arXiv:cond-mat/0403409), while its gaps are usually too narrow, and its spin splittings have had only one test against measurement (Sakano et al., arXiv:1205.3005)."}, "notes": ["The bands, and so the gap, were made self-consistent with spin–orbit coupling, with no atom moved.", "The crystal has an inversion, which with time reversal keeps every level twofold, so no band's spins are split.", "The remaining notes are on the crystal's structure and ground state.", "r²SCAN binds monovalent Cu in halides too weakly against divalent Cu and the metal, by 0.3 to 0.5 eV for each Cu atom in our tests against measurement. So it makes the real CuCl, CuBr and CuI unstable, and halides with less Cu too stable.", "r²SCAN+rVV10 puts Cu's and Ag's filled d levels too high, so such a compound's gap is typically 1 to 2 eV too narrow, and can close."], "structure": {"cell": {"a": 12.635, "b": 7.162, "c": 7.16, "beta": 119.72}, "sites": [["K", "4i", 0.2326, 0, 0.7023], ["Cu", "4i", 0.4486, 0, 0.2922], ["Hg", "2a", 0, 0, 0], ["Cl", "4i", 0.2491, 0, 0.1468], ["Cl", "8j", 0.0574, 0.2494, 0.3084]], "relaxed_in": "r²SCAN+rVV10", "starting_structure": "a calculated one from the Alexandria database"}, "values": {"r²SCAN_gap_without_the_coupling_eV": 0.66, "r²SCAN_gap_with_the_coupling_eV": 0.65, "valence_top_at": "Γ", "conduction_bottom_at": "Γ", "valence_spin_splitting_meV": 0, "valence_spin_splitting_coefficient_α_eV_Å": 0, "conduction_spin_splitting_meV": 0, "conduction_spin_splitting_coefficient_α_eV_Å": 0}, "ground_state": {"method": "r²SCAN+rVV10", "program": "dft", "energy_above_hull_meV_per_atom": 53, "magnetic_order": "none"}, "notes_on_the_results": {"notes": ["Without the coupling, neither edge is a threefold level that lies clear of the other bands, so no split-off energy is given."]}, "run_times": {"this_property": ["r²SCAN single point, 2 runs (11 atoms): 11 s (32 k-points) and 41 s (144 k-points) on 4 vCPUs (Intel Xeon).", "r²SCAN single point with band energies (11 atoms, 96 k-points, bands at 141 k-points): 12 s on 16 vCPUs (Intel Xeon).", "r²SCAN single point with band energies (11 atoms, 96 k-points, bands at 15 k-points): 20 s on 4 vCPUs (Intel Xeon).", "r²SCAN+SOC single point with band energies (11 atoms, 60 k-points, with a search for the band edges over many further k-points): 18 s on 16 vCPUs (Intel Xeon).", "Together these used 13 vCPU-minutes."]}}